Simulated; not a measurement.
{"formula": "H2Si2O3", "space_group": "R-3", "property": "refractive index and optical absorption", "method": {"name": "r²SCAN+rVV10 by independent particles, moved to HSE06's gap, without excitons, local fields, phonons or spin–orbit coupling", "program": "dft", "known_error": "In our tests on three crystals of molecules or rare-gas atoms the refractive index was 6 to 9% too high, partly because their relaxed cells are denser than the measured ones."}, "notes": ["The onsets rest on HSE06's gap, which is too narrow in such crystals, and leave out excitons, which lower a real edge and so take back much of that error, or reverse it. In our two tests, that gap lay 0.3 and 0.4 eV above the measured edge of absorption.", "The remaining notes are on the crystal's structure and ground state.", "In a crystal of molecules, the gap in r²SCAN+rVV10 was typically 35 to 45% narrower than by G₀W₀ in our tests."], "values": {"refractive_index_at_long_wavelengths": 1.54, "electronic_permittivity": 2.36, "refractive_index_at_589_nm": 1.55, "birefringence_at_long_wavelengths": 0.001, "birefringence_at_589_nm": 0.001, "abbe_number": 71, "onset_of_direct_absorption_at_1_per_μm_eV": 8.81, "onset_above_band_gap_eV": 0.72, "onset_of_direct_absorption_at_10_per_μm_eV": 8.99, "direct_absorption_at_589_nm_per_μm": 0, "efficiency_of_an_ideal_solar_cell_0.5_μm_thick_by_direct_absorption_percent": 0.0}, "structure": {"cell": {"a": 8.898, "c": 14.793}, "sites": [["H", "6c", 0, 0, 0.2189], ["H", "18f", 0.0061, 0.1662, 0.0734], ["Si", "6c", 0, 0, 0.3174], ["Si", "18f", 0.0092, 0.5553, 0.2275], ["O", "18f", 0.0081, 0.4135, 0.158], ["O", "18f", 0.0856, 0.8875, 0.6459]], "relaxed_in": "r²SCAN+rVV10", "starting_structure": "a measured one from the Crystallography Open Database"}, "ground_state": {"method": "r²SCAN+rVV10", "program": "dft", "energy_above_hull_meV_per_atom": 35, "magnetic_order": "none"}, "notes_on_the_results": {"notes": ["Every transition is moved up by 1.29 eV, which makes the least direct gap 8.25 eV, as in HSE06. The band gap in HSE06 is 8.09 eV, and without phonons nothing is absorbed between the two.", "The transition across r²SCAN+rVV10's least direct gap, at Γ, is forbidden or nearly so: its Kane energy 2|p|²/m is under 0.01 eV. The first transition at that point whose mean Kane energy is 1 eV or more lies 0.72 eV higher.", "Direct absorption that is under 1 per μm, but can still matter in a thick piece, begins at the least direct gap of 8.25 eV.", "The polarisations' onsets lie close together: their spread, from where one reaches 1 per μm to where all do, is 0.05 eV.", "Up to 15 eV, the mean ε₂, smoothed by 0.1 eV, has peaks of 3.3 at 10.5 eV and 2.6 at 12.1 eV.", "The remaining notes are on the crystal's structure and ground state.", "Its volume ends 6% smaller than in the measured structure from which it began. The calculation leaves out thermal and zero-point expansion."]}, "run_times": {"this_property": ["HSE06 single point with band energies (28 atoms, 3×3×3 k-mesh, bands at 3 k-points): 18 s on 16 vCPUs (AMD EPYC).", "r²SCAN+rVV10 single point with independent-particle optics (28 atoms, 50 k-points, 143 bands, k·p interpolation between the k-points): 58 s on 4 vCPUs (AMD EPYC).", "r²SCAN+rVV10 single point with independent-particle optics (28 atoms, 50 k-points, 1 k-point for the optics, 58 empty bands): 9 s on 16 vCPUs (AMD EPYC).", "Together these used 11 vCPU-minutes."]}}